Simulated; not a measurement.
{"formula": "Cs3ZnF5", "space_group": "I4/mcm", "property": "band gap", "method": {"name": "HSE06, without phonons or spin–orbit coupling, but for the values that name the coupling", "program": "dft"}, "structure": {"cell": {"a": 7.97, "c": 12.597}, "sites": [["Cs", "4a", 0, 0, 0.25], ["Cs", "8h", 0.1761, 0.6761, 0], ["Zn", "4b", 0, 0.5, 0.25], ["F", "4c", 0, 0, 0], ["F", "16l", 0.1344, 0.6344, 0.3404]], "relaxed_in": "r²SCAN", "starting_structure": "a calculated one from the Alexandria database"}, "values": {"band_gap_eV": 6.49, "gap_type": "direct", "valence_top_at": "Γ", "conduction_bottom_at": "Γ", "least_direct_gap_eV": 6.49, "band_gap_with_spin_orbit_eV": 6.49}, "ground_state": {"method": "r²SCAN", "program": "dft", "energy_above_hull_meV_per_atom": 16, "band_gap_eV": 5.19, "magnetic_order": "none"}, "notes_on_the_results": {"notes": ["Spin–orbit coupling doesn't change the gap in r²SCAN on this structure, and so is taken not to change HSE06's."], "on_the_method": {"known_error": "In our tests on 19 halides to which it gave over 6 eV, HSE06 was 2 eV narrower than the measured gap on average."}}, "run_times": {"this_property": ["HSE06 single point with band energies (18 atoms, 16 k-points, bands at 2 k-points): 36 s on 16 vCPUs (Intel Xeon).", "r²SCAN+SOC single point with band energies (18 atoms, 3×3×3 k-mesh, with a search for the band edges over many further k-points): 15 s on 16 vCPUs (Intel Xeon).", "Together these used 14 vCPU-minutes.", "Of these, the runs added for a study of the band edges with spin–orbit coupling (methods run: r²SCAN+SOC) used 4.0 vCPU-minutes.", "A calculation may also rest on runs that weren't added for it."]}}